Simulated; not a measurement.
{"formula": "AcHfIrO6", "space_group": "P312", "property": "refractive index and optical absorption", "method": {"name": "r²SCAN by independent particles, moved to HSE06's gap, without excitons, local fields, phonons or spin–orbit coupling", "program": "dft", "known_error": "We have no test on magnets, and in our tests on 54 other crystals with direct gaps over 1.2 eV, it missed the refractive index measured below the gap by 3% on average."}, "notes": ["Spin–orbit coupling, which is left out, may change the gap and this spectrum.", "The onsets share the error of HSE06's gap. In our one test on a magnet of a 4d or 5d metal HSE06's gap was about 2 eV wider than the measured one, and in 44 magnetic insulators of 3d metals it missed by 0.7 eV on average.", "The remaining notes are on the crystal's structure and ground state.", "The magnetic orders were compared without spin–orbit coupling, which is strong on Ir, and can change which is lowest.", "r²SCAN can choose the wrong magnetic order, or give one to a crystal that really has none."], "caution": "Some of these results are doubtful; see the notes after them.", "values": {"refractive_index_at_long_wavelengths": 2.3, "electronic_permittivity": 5.3, "refractive_index_at_589_nm": 2.21, "refractive_index_at_589_nm_by_polarisation": {"across c": 1.92, "along c": 2.69}, "birefringence_at_long_wavelengths": 0.228, "birefringence_at_589_nm": 0.938, "abbe_number": null, "onset_of_direct_absorption_at_1_per_μm_eV": 1.68, "onset_above_band_gap_eV": 0.0, "onset_of_direct_absorption_at_10_per_μm_eV": 1.69, "direct_absorption_at_589_nm_per_μm": 3.6, "efficiency_of_an_ideal_solar_cell_0.5_μm_thick_by_direct_absorption_percent": 27.0}, "structure": {"cell": {"a": 5.333, "c": 5.417}, "sites": [["Ac", "1a", 0, 0, 0], ["Hf", "1d", "1/3", "2/3", 0.5], ["Ir", "1f", "2/3", "1/3", 0.5], ["O", "6l", 0.3766, 0.0152, 0.707]], "relaxed_in": "r²SCAN", "starting_structure": "a calculated one from the Alexandria database"}, "ground_state": {"method": "r²SCAN", "program": "dft", "energy_above_hull_meV_per_atom": 72, "magnetic_order": "antiferromagnetic"}, "notes_on_the_results": {"notes": ["Every transition is moved up by 1.21 eV, which makes the least direct gap 1.68 eV, as in HSE06. That is also its band gap, to within 0.02 eV.", "The transition across r²SCAN's least direct gap is weak: its Kane energy 2|p|²/m is 0.02 eV, as a mean over polarisations (0.03 across c and 0.00 along c). No transition at that point up to 3.0 eV higher has a mean Kane energy of 1 eV. But absorption is strong just above that gap, so the transition across the least direct gap doesn't describe the edge.", "The polarisations' onsets lie close together: their spread, from where one reaches 1 per μm to where all do, is 0.02 eV.", "Up to 9 eV, the mean ε₂, smoothed by 0.1 eV, has peaks of 4.4 at 1.8 eV, 1.6 at 2.3 eV, 4.3 at 3.9 eV and 5.4 at 7.1 eV.", "Light of 589 nm lies above the direct gap, so the index there is the real part of a complex one, which we haven't tested and which can change fast with the wavelength. The mean index rises by 0.3512 from 656 to 486 nm, for an Abbe number of 3.5, which doesn't count, since the crystal absorbs at or near those wavelengths.", "Sunlight (AM1.5G) offers 23.3 mA/cm² above the band gap of 1.67 eV, of which a film 500 nm thick on a mirror, with no reflection at its front, absorbs 21.4. With only the radiative loss of a perfect absorber with that gap, a film's efficiency would be 27.0%. That is as uncertain as the absorption near the edge.", "The shift exceeds the gap that it corrects, so the strength of the absorption near the edge is uncertain. Where that absorption is strong, the index is uncertain too, even at long wavelengths. In a magnet one shift for all transitions is crude, and those within an ion's own shell, which colour many such crystals, are missing. Its magnetic order, with its orbitals, has less symmetry than the given structure, and so adds to any difference between polarisations. Domains, or warmth, would average that part out. If p, d or f levels of Ir form a band edge, spin–orbit coupling mixes them, which can brighten a weak or forbidden transition, though not one that parity forbids.", "The order of its spins splits polarisations that the given structure makes alike, so the spread of the onsets is unsure, and the birefringence may owe something to that order.", "HSE06 can hold up moments and open a false gap in a compound of a 4d or 5d metal that is really a metal, as many ruthenates and molybdates are.", "The remaining notes are on the crystal's structure and ground state.", "A distortion to a lower symmetry strains the crystal by up to 1.1% and shifts atoms by up to 0.06 Å, which is averaged out in the structure that is given.", "Without a U, the gap in r²SCAN of a compound with moments on an open d shell can be several times too narrow.", "By the formula's charges, its Ir has four 5d electrons, and in an octahedron spin–orbit coupling usually leaves such an ion with no moment (J = 0). So the real crystal may well have no moments on Ir, and no order of them. In our tests K₂OsBr₆ and Ba₂YIrO₆ kept their moments even with the coupling, though both are really non-magnetic (Warzanowski et al., doi:10.1103/PhysRevB.108.125120, 2023; and Hammerath et al., arXiv:1707.06027, 2017)."]}, "run_times": {"this_property": ["HSE06 single point with band energies (18 atoms, 30 k-points, bands at 8 k-points, spin-polarised): 63 s on 32 vCPUs (Intel Xeon).", "r²SCAN single point with independent-particle optics, 2 runs (18 atoms, 147 k-points, spin-polarised): 2.3 min (1 k-point for the optics, 66 empty bands) and 46 min (101 empty bands, k·p interpolation between the k-points) on 16 vCPUs (Intel Xeon).", "Together these used 13 vCPU-hours."]}}